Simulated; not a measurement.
{"formula": "Y7BBr12", "space_group": "R-3", "property": "electric field gradients and quadrupole couplings", "method": {"name": "r²SCAN+rVV10", "program": "dft", "known_error": "In our tests on 74 crystals, none a known magnet or with a U, 83 quadrupole couplings lay typically 10% from the measured ones, but small ones can be far off, and in four salts with nearly degenerate d orbitals Fe's Mössbauer splittings were mostly 1.6 to 3 times too large."}, "notes": ["The gradients are for atoms at rest. Vzz is the tensor's principal value of largest size. A coupling is the size of eQVzz/h, for the isotope's tabulated quadrupole moment Q (Stone, IAEA, INDC(NDS)-0833, 2021). A site's number counts its element's sites in the structure's order.", "The gradients are those of the magnetic state, whose order, uneven filling of the orbitals or slight distortion can give a site a gradient or an asymmetry that the structure's symmetry forbids. Where it makes a site's atoms differ, the largest is given. An NQR line leaves out the hyperfine field of that order, which would split it.", "The remaining notes are on the crystal's structure and ground state.", "Without a U, r²SCAN+rVV10 can turn an insulating oxide or halide with moments into a metal.", "r²SCAN+rVV10 can give a metal moments that are too large, or that the real one lacks, and can choose the wrong order."], "caution": "Some of these results are doubtful; see the notes after them.", "structure": {"cell": {"a": 14.318, "c": 9.663}, "sites": [["Y", "3a", 0, 0, 0], ["Y", "18f", 0.0447, 0.1608, 0.3485], ["B", "3b", 0, 0, 0.5], ["Br", "18f", 0.021, 0.5874, 0.164], ["Br", "18f", 0.0523, 0.1874, 0.8419]], "relaxed_in": "r²SCAN+rVV10", "starting_structure": "a calculated one from the Alexandria database"}, "values": {"sites": {"Y1": {"Vzz_1e21_V_per_m2": -1.09, "asymmetry": 0.0}, "Y2": {"Vzz_1e21_V_per_m2": -7.09, "asymmetry": 0.25}, "B": {"Vzz_1e21_V_per_m2": 0.1, "asymmetry": 0.0, "isotope": "11B", "quadrupole_coupling_size_MHz": 0.098, "highest_NQR_line_MHz": 0.049}, "Br1": {"Vzz_1e21_V_per_m2": -11.8, "asymmetry": 0.91, "Vzz_axis": "at 89° to its shortest bond (to Y)", "isotope": "79Br", "quadrupole_coupling_size_MHz": 88.0, "highest_NQR_line_MHz": 49.7}, "Br2": {"Vzz_1e21_V_per_m2": 2.79, "asymmetry": 0.69, "Vzz_axis": "towards a neighbouring Y", "isotope": "79Br", "quadrupole_coupling_size_MHz": 20.8, "highest_NQR_line_MHz": 11.2}}}, "ground_state": {"method": "r²SCAN+rVV10", "program": "dft", "energy_above_hull_meV_per_atom": 1, "magnetic_order": "ferromagnetic", "kind_of_order_is_decided_in_this_method": false}, "notes_on_the_results": {"notes": ["By Löwdin's projections, Br1's p orbital along the axis of Vzz holds 1.88 electrons, and the two across it 1.77 each on average; Br2's p orbital along the axis of Vzz holds 1.77 electrons, and the two across it 1.78 each on average. These counts move charge from anions to cations, so they compare only between sites with like neighbours, and to about 0.03 electron. In our tests an imbalance of under 0.2 electron followed the gradient poorly.", "At Y1, Y2 and B, a coarser mesh of k-points may change the gradient by up to a quarter, or by 0.04 × 10²¹ V/m² where it is small.", "Where the asymmetry is near 1, Vzz's sign and axis say little.", "The remaining notes are on the crystal's structure and ground state.", "The magnetic order is undecided, since a rougher run with opposed spins, which are slight within the atomic spheres, ended near or below parallel spins and wasn't followed up."]}, "run_times": {"this_property": ["r²SCAN+rVV10 single point with electric field gradients, 2 runs (20 atoms, spin-polarised): 50 s (176 k-points) and 61 s (7×7×7 k-mesh) on 16 vCPUs (AMD EPYC).", "r²SCAN+rVV10 single point (20 atoms, 176 k-points, spin-polarised): 58 s on 16 vCPUs (AMD EPYC).", "Together these used 45 vCPU-minutes."]}}